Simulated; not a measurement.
{"molecule": "Ti(SiH3)(NMe2)3", "what": "The cross section and rate for the ionisation of tris(dimethylamido)(silyl)titanium by electrons, with its polarisability, in the gas", "formula": "C6H21N3SiTi", "ligands": {"SiH3": "silyl", "NMe2": "dimethylamido"}, "about": "Each species is calculated as one molecule in vacuum, in its lowest form found. Molecules are chosen to fill series, and some have never been made.", "series": ["The ions of M(SiH3)(NMe2)3, in the gas", "The ions of Ti(NMe2)3X, in the gas", "The ions of Ti(SiH3)X3, in the gas", "The ions of Ti(SiH3)₄₋ₙ(NMe2)ₙ, in the gas"], "method": {"structure": "The lowest form found of the neutral, a singlet, from starts that the learned potential OrbMol-v2 proposed. It was relaxed in ωB97X-D3(BJ), in PySCF.", "cross_section": "The binary-encounter-Bethe (BEB) model of Kim and Rudd (Phys. Rev. A 50, 3954), a formula with no fitted constant, on the binding and kinetic energies of Hartree–Fock orbitals from PySCF 2.15.1. Those are in def2-TZVP. The level with the largest share (97%) of the orbital that ωB97X-D3(BJ)'s ion lacks is moved to ωB97M-V's vertical ionisation energy, as is any that lies above that, and the others keep Hartree–Fock's energies, which are often too deep. The rates depend strongly on those levels, so they're rougher than the peak. It's the total over all the ions that a collision gives, but leaves out excitation followed by autoionisation. Orbitals of like energies are listed together. Atoms beyond Ne have that basis uncontracted, and SBKJC core potentials, after Huo and Kim (Chem. Phys. Lett. 319, 576). Ionisation from those cores is left out.", "on_G₀W₀'s_levels": "The same sum, on ωB97X-D3(BJ)'s orbitals in that basis, with their binding energies from PySCF's G₀W₀ (density-fitted, by analytic continuation), and with no level moved. Each estimates a band of the photoelectron spectrum, without spin–orbit coupling, though beyond about 20 eV a real band often breaks up into satellites. Levels that DFT puts deeper than 40 eV only keep DFT's energies, and are marked so. A level's make-up is Löwdin's, in the free atoms' orbitals.", "dipole_and_polarisability": "ωB97M-V without its VV10 term, in PySCF, with all electrons in x2c-TZVPPall and diffuse functions. The polarisability is the electronic part alone, from the dipole in small static fields."}, "checks_against_measurements": ["On 1 measured peak cross section of a transition metal's compound, BEB on Hartree–Fock's levels is off by 0.30 Å² (2.0%), but that is too few to judge. BEB on G₀W₀'s levels is off by 9.7%.", "The rates, and the cross sections away from the peak, aren't checked.", "On 23 measured first photoelectron bands of transition metals' compounds (mostly closed shells), G₀W₀ is off by a mean of 0.25 eV (2.6%) and at most 0.7 eV, which passes the limit of 5% that was set beforehand. Their deeper levels aren't checked.", "On 16 measured polarisabilities (of hydrides, halides, three metallocenes and OsO4), ωB97M-V is off by a mean of 0.31 Å³ (3.6%), which passes the limit of 6% that was set beforehand, as do its trends. It had no case like this one, so this counts as unchecked."], "vertical_ionisation_energy_eV": {"ωB97M-V": 8.01, "PBE0-D3(BJ)": 7.72, "r²SCAN-D4": 7.53, "B2GP-PLYP-D3(BJ)": 7.71}, "Hartree–Fock_orbitals_[binding_eV,kinetic_eV,electrons]": [[9.1, 26.9, 2, "moved to the ionisation energy"], [9.7, 41.0, 6], [12.0, 15.0, 4], [12.8, 44.6, 6], [14.1, 33.3, 6], [14.8, 27.6, 6], [16.4, 34.0, 6], [16.9, 26.1, 2], [17.0, 29.0, 8], [17.7, 27.0, 2], [18.4, 10.5, 2], [22.6, 40.5, 6], [26.0, 36.8, 6], [32.2, 47.7, 6], [51.4, 66.0, 6], [81.8, 37.6, 2], [306.3, 436.0, 12], [422.7, 601.9, 6]], "BEB_cross_section_Å²": {"10 eV": 0.626, "12 eV": 1.86, "15 eV": 4.77, "20 eV": 11.3, "30 eV": 21.1, "50 eV": 29.1, "70 eV": 30.8, "100 eV": 29.9, "200 eV": 23.7, "500 eV": 13.9, "1000 eV": 8.42}, "its_peak": {"eV": 74, "Å²": 30.8}, "BEB_rate_coefficient_for_Maxwellian_electrons_m³_per_s": {"kT = 2 eV": {"value": 1e-15, "with_the_methods'_highest_and_lowest_ionisation_energies": [1e-15, 1.2e-15]}, "kT = 3 eV": {"value": 7.2e-15, "with_the_methods'_highest_and_lowest_ionisation_energies": [7.2e-15, 7.9e-15]}, "kT = 5 eV": {"value": 4.3e-14, "with_the_methods'_highest_and_lowest_ionisation_energies": [4.3e-14, 4.5e-14]}, "kT = 10 eV": {"value": 2.2e-13, "with_the_methods'_highest_and_lowest_ionisation_energies": [2.2e-13, 2.2e-13]}}, "on_G₀W₀'s_levels": {"G₀W₀_levels_[binding_eV,kinetic_eV,electrons,make-up]": [[8.1, 27.4, 2, "54% Si 3p, 22% Ti 3d"], [8.6, 44.5, 6, "63% N 2p"], [11.2, 15.9, 4, "57% H 1s, 37% Si 3p"], [11.3, 44.6, 2, "44% N 2p, 22% C 2p"], [11.3, 49.7, 4, "40% N 2p"], [13.2, 33.6, 6, "53% C 2p, 34% H 1s"], [13.9, 28.2, 6, "59% C 2p, 37% H 1s"], [15.1, 34.3, 6, "49% C 2p, 27% N 2p"], [15.4, 32.0, 4, "48% C 2p, 23% H 1s"], [15.6, 27.4, 6, "51% C 2p, 25% H 1s"], [16.1, 26.9, 2, "43% C 2p, 24% H 1s"], [16.5, 10.4, 2, "46% Si 3s, 40% H 1s"], [19.9, 41.7, 6, "32% H 1s, 22% C 2s"], [22.9, 38.1, 6, "47% C 2s, 31% H 1s"], [27.2, 48.3, 6, "42% N 2s, 27% C 2s"], [43.7, 64.8, 6, "97% Ti 3p", "DFT's"], [69.0, 36.9, 2, "95% Ti 3s", "DFT's"], [280.3, 435.5, 12, "99% C 1s", "DFT's"], [391.8, 601.4, 6, "100% N 1s", "DFT's"]], "BEB_cross_section_Å²": {"10 eV": 1.12, "12 eV": 2.88, "15 eV": 6.72, "20 eV": 14.7, "30 eV": 25.8, "50 eV": 34.1, "70 eV": 35.6, "100 eV": 34.3, "200 eV": 26.8, "500 eV": 15.6, "1000 eV": 9.41}, "its_peak": {"eV": 70, "Å²": 35.6}, "BEB_rate_coefficient_for_Maxwellian_electrons_m³_per_s": {"kT = 2 eV": 1.5e-15, "kT = 3 eV": 1e-14, "kT = 5 eV": 5.7e-14, "kT = 10 eV": 2.7e-13}, "agreement": "Its first level, at 8.11 eV, is 1% above ωB97M-V's vertical ionisation energy. Its peak is 15% above that on Hartree–Fock's levels, and its rate at kT = 3 eV is 40% above theirs."}, "in_ωB97M-V": {"dipole_moment_D": 3.64, "mean_polarisability_Å³": 27.2}, "atoms_in_ωB97X-D3(BJ)_Å": "Ti 0.000 0.000 0.000; Si -1.420 -1.017 1.894; H -1.374 -0.235 3.174; H -2.881 -1.126 1.567; H -1.011 -2.408 2.281; C 2.084 -1.764 0.585; N 1.771 -0.347 0.504; C 2.866 0.516 0.885; H 2.904 -2.042 -0.105; H 2.381 -2.055 1.609; H 1.200 -2.372 0.323; H 2.575 1.572 0.786; H 3.178 0.339 1.932; H 3.750 0.349 0.241; C 0.135 -1.830 -2.429; N -0.546 -0.915 -1.541; C -1.947 -0.709 -1.871; H 1.191 -1.930 -2.141; H -0.327 -2.836 -2.410; H 0.104 -1.469 -3.475; H -2.512 -1.659 -1.849; H -2.423 -0.037 -1.136; H -2.068 -0.258 -2.875; C -1.121 2.661 -0.961; N -0.448 1.819 0.002; C -0.103 2.501 1.239; H -0.494 3.529 -1.239; H -1.337 2.096 -1.879; H -2.076 3.054 -0.561; H 0.368 1.800 1.950; H -1.001 2.909 1.739; H 0.604 3.335 1.063", "run_times": ["ωB97X-D3(BJ) relaxations of a neutral species, with its vibrations, and its single points in four functionals and with spin–orbit coupling, and its ions at that structure, its Hartree–Fock orbitals and its dipole in small fields, in PySCF (32 atoms): 2,084 s on 16 vCPUs (Intel Xeon).", "ωB97X-D3(BJ) single points of a neutral and its cation, with the neutral's Hartree–Fock orbitals and G0W0 levels, in PySCF (32 atoms): 347 s on 16 vCPUs (Intel Xeon)."]}